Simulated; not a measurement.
{"formula": "Ag2CdSiSe3S", "space_group": "Cm", "property": "point defect", "of": {"defect": "Co on Cd's site"}, "method": {"name": "DD-RSH-CAM supercell at one k-point, with the atoms held where r²SCAN+rVV10 left them after a search in PBEsol, and corrected for its size", "program": "VASP 6.6.1, with our DFT code for the band gap and the permittivities, and pydefect 0.10.1 for the correction", "known_error": "Only four levels of V to Ni in semiconductors were checked, which were 0.5 eV from measured ones on average and up to 1.2."}, "notes": ["Charges from +3 to −3 were calculated, in a supercell of 48 atoms whose images lie 10.8 Å apart. There, at one mean-value k-point, away from Γ, VASP relaxed 35 defect structures with PBEsol, and then, with r²SCAN+rVV10, the best at each charge that the defect held. A relaxation stops, often at its first step in the second functional, once it is predicted to gain under 4 meV more in the first or 8 meV in the second, and that gain is counted. One that runs out of steps may have up to 50 meV left. The size correction (after Kumagai and Oba) uses a static permittivity of 8.9 to 10.6 by axis.", "Only the nearest neighbours are listed, so longer bonds may be left out.", "The remaining notes are on the crystal's structure and ground state.", "r²SCAN+rVV10 puts Cu's and Ag's filled d levels too high, so such a compound's gap is typically 0.6 to 1.1 eV too narrow, and can close."], "caution": "Some of these results are doubtful; see the notes after them.", "structure": {"cell": {"a": 8.05, "b": 8.149, "c": 7.134, "beta": 123.69}, "sites": [["Ag", "4b", 0, 0.2303, 0], ["Cd", "2a", 0.5122, 0, 0.4839], ["Si", "2a", 1.0114, 0, 0.4836], ["Se", "2a", 0.6703, 0, 0.2408], ["Se", "4b", 0.1157, 0.2221, 0.7178], ["S", "2a", 0.1257, 0, 0.2758]], "relaxed_in": "r²SCAN+rVV10", "starting_structure": "a calculated one from the Open Quantum Materials Database"}, "values": {"host_band_gap_eV": 1.92, "stable_charges": [0], "transition_levels": []}, "ground_state": {"method": "r²SCAN+rVV10", "program": "our DFT code", "energy_above_hull_meV_per_atom": 43, "magnetic_order": "none"}, "notes_on_the_results": {"notes": ["VASP then ran DD-RSH-CAM on five of the defect's structures and on the perfect cell, with the atoms held. Those are the states that were stable in r²SCAN or might become so, with any other spin that lay lowest in PBEsol but that neither of the two could hold, and the hybrid hasn't tested any other charge. The valence-band top is the perfect cell's highest level, moved by r²SCAN's step from its k-point to the true top, and the gap of 1.9 eV is DD-RSH-CAM's by our DFT code. DD-RSH-CAM's share of exact exchange falls from 100% at short range to 15% at long range, which is the inverse of the crystal's electronic permittivity, and is half way between at 0.4 Å.", "The defect is neutral at every Fermi level, with no level found in the gap. No positive state was found to be stable in the gap. No negative state was found to be stable in the gap.", "Counting from the valence-band top, the study from r²SCAN+rVV10's energies, in HSE06's gap of 1.5 eV, has (0/−1) at 1.13 eV. That puts (0/−1) 0.39 eV below HSE06's conduction-band bottom.", "At a charge of 0, with three unpaired electrons and 97% of the atoms' spin on one Co, it has 1 S at 2.28 Å and 3 Se at 2.41 to 2.50 Å, where Cd had 1 S at 2.60 Å and 3 Se at 2.66 Å, and lies 0.3 Å off the site.", "In DD-RSH-CAM some of the charge is in a band at a charge of +3, +1 and −3, so those are left out.", "At a charge of 0, DD-RSH-CAM leaves a force of 0.9 eV/Å, net of any in the perfect cell, on an atom, so that state might gain up to some tenths of an eV by relaxing.", "At a charge of +3 at least one starting structure didn't settle, or rearranged the whole cell, and is left out. Where Co has a partly filled d or f shell, its levels are less sure, since its structures and spins come from semilocal functionals, and a hybrid too can misplace such a shell.", "These further numbers aren't settled. A state at a charge of +1 isn't counted, since some of the charge is in a band. If it is counted, then by DD-RSH-CAM's own states, at +3, +1, 0, −1 and −3, (+1/0) lies 0.33 eV above the valence-band top. The energy of so spread a hole depends on the cell. At its one k-point, the perfect crystal's highest filled level lies 0.16 eV below the valence-band top, and the hole gains up to 0.25 eV by exchange with itself."]}, "run_times": {"this_property": ["Our DFT code, r²SCAN DFPT permittivity and Born charges with their ground state (8 atoms, 128 k-points, 432-point k-mesh for the density and further k-points of its own for the field's response): 2.3 min on 16 vCPUs (AMD EPYC).", "Our DFT code, RPA@r²SCAN dielectric matrix at one q-point with its ground state (8 atoms, 4 k-points, 812 empty bands, 150 eV screening cutoff): 22 s on 16 vCPUs (AMD EPYC).", "Our DFT code, DD-RSH-CAM single point (8 atoms, 75 k-points): 84 s on 16 vCPUs (AMD EPYC).", "Our DFT code, DD-RSH-CAM's screened stand-in single point with band energies (8 atoms, 75 k-points, bands at 2 k-points): 2.0 min on 16 vCPUs (AMD EPYC).", "Our DFT code, r²SCAN single point, 2 runs (8 atoms): 14 s (60 k-points) and 16 s (200 k-points) on 4 vCPUs.", "Our DFT code, r²SCAN single point with band energies, 3 runs (8 atoms): from 15 s (128 k-points, bands at 10 k-points) to 46 s (128 k-points, bands at 173 k-points) on 4 vCPUs, summing to 81 s.", "Our DFT code, HSE06 single point with band energies (8 atoms, 75 k-points, bands at 2 k-points): 1.7 min on 16 vCPUs (AMD EPYC).", "Our DFT code, r²SCAN DFPT Γ-point phonons, permittivity and Born charges with their ground state (8 atoms, 128 k-points, 432-point k-mesh for the density and further k-points of its own for the field's response): 2.0 min on 16 vCPUs (AMD EPYC).", "pydefect, finite-size charge corrections, 43 runs: 2 to 3 s each on 4 vCPUs (AMD EPYC), summing to 1.9 min.", "Its runs, timed or not, include those on the perfect crystal, and the semilocal search for the defect's structures."]}}